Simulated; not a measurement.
{"formula": "Ga3AlP4", "space_group": "P-43m", "property": "Seebeck coefficient against doping and temperature", "of": {"carriers": "holes"}, "method": {"name": "Boltzmann equation at a constant relaxation time, on r²SCAN's bands with spin–orbit coupling", "program": "The DFT code and BoltzTraP2 26.3.1"}, "notes": ["BoltzTraP2 interpolated the bands from 174 k-points that symmetry leaves distinct, and misses further points near the edges by about 1 meV.", "Each mass is that of one parabolic band with as many holes and the same conductivity or Seebeck coefficient.", "While one sign of carrier conducts, the coefficient depends on how the relaxation time changes with energy, and not on its length. The second set of values has scattering in proportion to the density of states, which in doped crystals missed measurements by more, nearly always falling short, and sometimes had the wrong sign.", "The highest power factor is sought among the dopings of 10¹⁷ to 10²¹ per cm³ that give the coefficient the carriers' own sign, and leave the Fermi level within 0.5 eV of the gap.", "Doping only moves the Fermi level in the static crystal's bands, which is crude at 10²¹ per cm³. Phonon drag and polarons are left out, and whether the crystal can be so doped or so heated isn't calculated.", "The remaining notes are on the crystal's structure and ground state.", "The gap in r²SCAN is typically 20 to 30% too narrow, by our tests."], "caution": "Some of these results are doubtful; see the notes after them.", "structure": {"cell": {"a": 5.46}, "sites": [["Ga", "3c", 0, 0.5, 0.5], ["Al", "1a", 0, 0, 0], ["P", "4e", 0.25, 0.25, 0.25]], "relaxed_in": "r²SCAN", "starting_structure": "an ordered model of a disordered alloy, made by putting other elements into a structure from the Materials Project or the Crystallography Open Database and relaxing it with the learned potential PET-OMat"}, "values": {"net_doping_per_cm3": [1e+18, 1e+19, 1e+20, 1e+21], "seebeck_coefficient_microvolt_per_K": {"300 K": [538, 343, 168, 48], "600 K": [642, 444, 252, 91], "900 K": [696, 498, 303, 127]}, "seebeck_coefficient_with_scattering_by_density_of_states_microvolt_per_K": {"300 K": [452, 262, 114, 30], "600 K": [574, 377, 196, 60], "900 K": [637, 439, 248, 88]}, "conductivity_over_relaxation_time_1e18_per_ohm_m_s": {"300 K": [0.052, 0.52, 5.2, 54], "600 K": [0.053, 0.53, 5.3, 53], "900 K": [0.053, 0.53, 5.3, 52]}, "undoped_seebeck_coefficient_microvolt_per_K": {"900 K": -75}, "undoped_seebeck_coefficient_with_scattering_by_density_of_states_microvolt_per_K": {"900 K": -150}, "undoped_conductivity_over_relaxation_time_1e18_per_ohm_m_s": {"900 K": 0.00015}, "undoped_carriers_of_each_sign_per_cm3": {"900 K": 1300000000000000.0}, "fermi_level_below_the_valence_band_top_eV": {"300 K": [-0.09, -0.02, 0.05, 0.24], "600 K": [-0.24, -0.12, 0.01, 0.23], "900 K": [-0.42, -0.24, -0.05, 0.22]}, "conductivity_mass_in_electron_masses": {"300 K": [0.54, 0.54, 0.54, 0.53], "600 K": [0.53, 0.53, 0.53, 0.53], "900 K": [0.53, 0.53, 0.53, 0.54]}, "seebeck_mass_in_electron_masses": {"300 K": [1.4, 1.4, 1.6, 1.6], "600 K": [1.6, 1.6, 1.6, 1.6], "900 K": [1.6, 1.6, 1.6, 1.6]}, "highest_power_factor_over_relaxation_time_1e10_W_per_m_K2_s": {"300 K": 17, "600 K": 47, "900 K": 84}, "doping_at_that_power_factor_per_cm3": {"300 K": 3e+20, "600 K": 5e+20, "900 K": 9e+20}, "seebeck_coefficient_at_that_power_factor_microvolt_per_K": {"300 K": 111, "600 K": 133, "900 K": 135}, "gap_of_these_bands_eV": 1.86}, "ground_state": {"method": "r²SCAN", "program": "dft", "energy_above_hull_meV_per_atom": 3, "magnetic_order": "none"}, "notes_on_the_results": {"notes": ["The bands have a gap of 1.86 eV, against a gap of 1.88 eV without spin–orbit coupling.", "Within 0.3 eV of their top, the valence bands have maxima at Γ (one valley, shared by 2 bands) and at Γ (one valley, 0.08 eV lower).", "The undoped values hang on the gap, and the coefficient above all on the assumption that electrons and holes have the same relaxation time. At 900 K they hold only for a perfect crystal, since a real one's defects can outnumber so few carriers. At 900 K the coefficient can be tens of μV/K off, since the sums count no state over 18 kT from the Fermi level. At 300 and 600 K the gap is too wide for the sums to give them."], "on_the_method": {"known_error": "In our only tests with gaps over 1 eV in r²SCAN, on three oxides and TiCoSb, whose gaps reach 2.2 eV, it fell short of all 14 measured coefficients, typically by a third."}}, "run_times": {"this_property": ["r²SCAN+SOC single point with band energies, 2 runs (8 atoms, 54 k-points): 13 s (bands at 19 k-points) and 13 s (bands at 23 k-points) on 4 vCPUs (AMD EPYC).", "r²SCAN+SOC single point with band energies, 2 runs (8 atoms, 54 k-points): 11 s (bands at 90 k-points) and 12 s (bands at 70 k-points) on 16 vCPUs (AMD EPYC).", "BoltzTraP2, band interpolation and Boltzmann transport (8 atoms, 28 bands, 174 irreducible k-points): 18 s on 4 vCPUs (AMD EPYC).", "BoltzTraP2, band interpolation and search for valleys (8 atoms, 28 bands, 174 irreducible k-points): 17 s on 4 vCPUs (AMD EPYC).", "Together these used 10 vCPU-minutes."]}}